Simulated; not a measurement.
{"formula": "TbPtIn", "space_group": "P-62m", "property": "electric field gradients and quadrupole couplings", "method": {"name": "r²SCAN", "program": "our DFT code", "known_error": "These runs use's own PAW data, which differ from the ground state's."}, "notes": ["The gradients are for atoms at rest. Vzz is the tensor's principal value of largest size. A coupling is the size of eQVzz/h, for the isotope's tabulated quadrupole moment Q (Stone, IAEA, INDC(NDS)-0833, 2021). A site's number counts its element's sites in the structure's order.", "Spin–orbit coupling is left out, which can move the gradients at and beside Pt and In. In our tests it moved some heavy elements' by next to nothing, and Bi's in Bi₂Se₃ by over half.", "In our tests on five metals of lanthanides with 4f in the core, each relaxed in both codes, our DFT code's and VASP's gradients at atoms other than the lanthanide and Pt differed by up to a quarter, and small ones and their asymmetries by more.", "Any hyperfine field from the 4f moments of Tb is left out.", "The remaining notes are on the crystal's structure and ground state.", "Tb is calculated as trivalent, with its 4f electrons held in the core, so their moment and levels are left out. Its PAW file is pslibrary's, regenerated with an added f projector that was set by agreement with VASP.", "The ground state's values with spin–orbit coupling are our DFT code's without it, plus the changes that VASP finds in r²SCAN, since our DFT code can't add it with our PAW files that hold 4f electrons in the core."], "caution": "Some of these results are doubtful; see the notes after them.", "values": {"sites": {"Tb": {"Vzz_1e21_V_per_m2": null}, "Pt1": {"Vzz_1e21_V_per_m2": 13.5, "asymmetry": 0.0, "Vzz_axis": "along c"}, "Pt2": {"Vzz_1e21_V_per_m2": 39.2, "asymmetry": 0.0, "Vzz_axis": "along c"}, "In": {"Vzz_1e21_V_per_m2": 3.04, "asymmetry": 0.99, "isotope": "115In", "quadrupole_coupling_size_MHz": 56.7, "highest_NQR_line_MHz": 8.65}}}, "structure": {"cell": {"a": 7.642, "c": 3.861}, "sites": [["Tb", "3f", 0.4068, 0, 0], ["Pt", "1a", 0, 0, 0], ["Pt", "2d", "1/3", "2/3", 0.5], ["In", "3g", 0.7404, 0, 0.5]], "relaxed_in": "r²SCAN", "starting_structure": "a calculated one from the Materials Project"}, "ground_state": {"method": "r²SCAN", "program": "our DFT code", "energy_above_hull_meV_per_atom": 0, "magnetic_order_without_4f_moments": "none"}, "notes_on_the_results": {"notes": ["In 10²¹ V/m², Vzz comes out as +5.59 (asymmetry 0.31) at Tb. That isn't given as a value, since the 4f electrons are frozen as a round shell, which leaves out their own gradient.", "At Pt1, a coarser mesh of k-points changes the gradient by 10%.", "By Löwdin's projections in our DFT code, Pt1's d orbitals hold 9.04 electrons, and dxy + dx²−y² − (dxz + dyz)/2 − dz² is +0.02, with z along the axis of Vzz; Pt2's d orbitals hold 9.02 electrons, and dxy + dx²−y² − (dxz + dyz)/2 − dz² is −0.01, with z along the axis of Vzz. These counts move charge from anions to cations, so they compare only between sites with like neighbours, and to about 0.03 electron. A positive imbalance makes Vzz more positive, but uneven p orbitals, which aren't counted, often outweigh it.", "The gradient at Pt1 and Pt2 is what is left of large parts that cancel.", "At In, a coarser mesh of k-points may change the gradient by up to a quarter, or by 0.04 × 10²¹ V/m² where it is small.", "We haven't compared a gradient at Pt1 and Pt2 with measurement, so the known error doesn't cover it.", "Where the asymmetry is near 1, Vzz's sign and axis say little.", "The remaining notes are on the crystal's structure and ground state.", "Learned potentials relaxed some other structures of this formula and put them higher, and DFT didn't calculate them, so one may still be lower."]}, "run_times": {"this_property": ["Our DFT code, r²SCAN single point with electric field gradients (9 atoms, 2,541 k-points): 84 s on 4 vCPUs (Intel Xeon).", "Our DFT code, r²SCAN single point with electric field gradients on a coarser k-mesh as a check (9 atoms, 1,377 k-points): 86 s on 4 vCPUs (Intel Xeon).", "Our DFT code, r²SCAN single point (9 atoms, 637 k-points): 39 s on 4 vCPUs (AMD EPYC).", "Together these used 14 vCPU-minutes."]}}